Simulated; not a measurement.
{"formula": "Cs2TlSc3F12", "space_group": "R-3m", "property": "effective masses", "method": {"name": "r²SCAN without spin–orbit coupling or phonons, as the bare bands' conductivity masses, averaged over each edge's carriers at 300 K", "program": "The DFT code and BoltzTraP2 26.3.1"}, "notes": ["A carrier's mass is the harmonic mean over directions.", "The distance to the next band is the least at one k-point, among the states within 0.1 eV of the edge.", "Spin–orbit coupling on its heavy atoms can change the masses markedly.", "Values are capped at 50 mₑ. A heavier mass is only rough, and the interpolation's noise can make it far too light.", "Coordinates of k are in the reciprocal axes of the conventional cell.", "The remaining notes are on the crystal's structure and ground state.", "The gap of a halide in r²SCAN is typically 25 to 35% too narrow, by our tests."], "caution": "Some of these results are doubtful; see the notes after them.", "values": {"electron_mass_mₑ": 5.5, "electron_masses_by_direction_mₑ": {"in the ab plane": 3.7, "along c": "over 50"}, "electron_density_of_states_mass_mₑ": 11, "effective_density_of_conduction_states_at_300_K_per_cm3": 9.8e+20, "conduction_bottom_at": "Γ", "distance_to_the_next_conduction_band_eV": 0.0, "hole_mass_mₑ": 8.7, "hole_masses_by_direction_mₑ": {"in the ab plane": 13, "along c": 5.2}, "hole_density_of_states_mass_mₑ": 16, "effective_density_of_valence_states_at_300_K_per_cm3": 1.6e+21, "valence_top_at": "near k = (0.14, 0.19, 1.42)", "distance_to_the_next_valence_band_eV": 1.57}, "structure": {"cell": {"a": 7.806, "c": 19.143}, "sites": [["Cs", "6c", 0, 0, 0.3808], ["Tl", "3a", 0, 0, 0], ["Sc", "9d", 0.5, 0, 0.5], ["F", "18h", 0.1253, 0.8747, 0.1549], ["F", "18h", 0.148, 0.852, 0.7316]], "relaxed_in": "r²SCAN", "starting_structure": "a calculated one from the Alexandria database"}, "ground_state": {"method": "r²SCAN", "program": "dft", "energy_above_hull_meV_per_atom": 13, "magnetic_order": "none"}, "notes_on_the_results": {"notes": ["Electrons, whose edge lies at Γ: 3.70 mₑ in the ab plane and 15000 along c, with a harmonic mean of 5.55. Their density-of-states mass, with all bands and valleys, is 11.5 mₑ. Two bands meet at the edge, to within 5 meV.", "HSE06 puts the conduction bottom at zone-boundary point k = (0, 0, 1.5), so the electrons' masses may differ from these."], "on_the_method": {"known_error": "We have no test on bands as narrow as its electrons' and holes', whose masses depend strongly on the functional, and whose real carriers often hop as small polarons."}}, "run_times": {"this_property": ["r²SCAN single point with band energies, 2 runs (18 atoms, 3×3×3 k-mesh): 10 s (bands at 2 k-points) and 24 s (bands at 28 k-points) on 4 vCPUs (Intel Xeon).", "r²SCAN single point with band energies, 3 runs (18 atoms, 3×3×3 k-mesh): from 9 s (bands at 171 k-points) to 28 s (bands at 320 k-points) on 16 vCPUs, summing to 51 s.", "BoltzTraP2, band interpolation and Boltzmann transport (18 atoms, 7 bands, 159 irreducible k-points): 4 s on 4 vCPUs (AMD EPYC).", "Together these used 16 vCPU-minutes."]}}